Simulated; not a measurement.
{"formula": "FeGe4P4", "space_group": "P1", "property": "effective masses", "method": {"name": "r²SCAN without spin–orbit coupling or phonons, as the bare bands' conductivity masses, averaged over each edge's carriers at 300 K", "program": "The DFT code and BoltzTraP2 26.3.1", "known_error": "We have no test on the edges of a gap that may lie between d levels, whose masses depend strongly on the functional."}, "notes": ["A carrier's mass is the harmonic mean over directions.", "The distance to the next band is the least at one k-point, among the states within 0.1 eV of the edge.", "Coordinates of k are in the reciprocal axes of the conventional cell.", "The remaining notes are on the crystal's structure and ground state.", "r²SCAN puts the magnetic metals Cr, Fe and Co too low in energy beside many of their compounds, so one that has been made can seem unstable, most of all where that element is among its competing phases."], "caution": "Some of these results are doubtful; see the notes after them.", "structure": {"cell": {"a": 5.015, "b": 5.696, "c": 6.232, "alpha": 85.43, "beta": 68.57, "gamma": 70.45}, "sites": [["Fe", "1a", 0, 0, 0], ["Ge", "1a", 0.2385, 0.3273, 0.4275], ["Ge", "1a", 0.3456, 0.5839, 0.8851], ["Ge", "1a", 0.6757, 0.7654, 0.2153], ["Ge", "1a", 0.8419, 0.963, 0.6921], ["P", "1a", 0.1503, 1.0018, 0.3008], ["P", "1a", 0.3185, 0.2039, 0.7722], ["P", "1a", 0.6429, 0.3807, 0.1135], ["P", "1a", 0.761, 0.6288, 0.5624]], "relaxed_in": "r²SCAN", "starting_structure": "a calculated one from the Alexandria database"}, "values": {"electron_mass_mₑ": 0.47, "electron_masses_by_direction_mₑ": {"at 20° from the normal to the ac plane": 0.35, "at 22° from [11−1]": 0.41, "at 15° from [101]": 0.95}, "electron_density_of_states_mass_mₑ": 0.9, "effective_density_of_conduction_states_at_300_K_per_cm3": 2.1e+19, "conduction_bottom_at": "zone-boundary point k = (0.5, 0, 0.5)", "distance_to_the_next_conduction_band_eV": 0.09, "hole_mass_mₑ": 2.0, "hole_masses_by_direction_mₑ": {"at 18° from [1−11]": 1.2, "at 12° from [111]": 2.7, "at 11° from [10−1]": 3.3}, "hole_density_of_states_mass_mₑ": 3.3, "effective_density_of_valence_states_at_300_K_per_cm3": 1.5e+20, "valence_top_at": "Γ", "distance_to_the_next_valence_band_eV": 0.09}, "ground_state": {"method": "r²SCAN", "program": "dft", "energy_above_hull_meV_per_atom": 72, "magnetic_order": "none"}, "notes_on_the_results": {"notes": ["HSE06 puts the conduction bottom at zone-boundary point k = (0, 0, 0.5), so the electrons' masses may differ from these.", "HSE06 puts the valence top at zone-boundary point k = (0.5, 0, 0.5), so the holes' masses may differ from these.", "The interpolation failed our checks on a uniform k-mesh of 392 points, so these masses are from one of 1,056, with any finer points near the band edges.", "The remaining notes are on the crystal's structure and ground state.", "At its size, the gap in r²SCAN is typically 20 to 40% too narrow, by our tests, and can be under half the real one."]}, "run_times": {"this_property": ["r²SCAN single point with band energies, 10 runs (9 atoms, 75 k-points): from 11 s (bands at 263 k-points) to 20 s (bands at 320 k-points) on 16 vCPUs (AMD EPYC), summing to 2.7 min.", "r²SCAN single point with band energies, 2 runs (9 atoms, 75 k-points, bands at 1 k-point): 9 to 10 s each on 4 vCPUs (AMD EPYC).", "BoltzTraP2, band interpolation and Boltzmann transport (9 atoms, 6 bands, 720 irreducible k-points): 17 s on 4 vCPUs (AMD EPYC).", "BoltzTraP2, band interpolation and Boltzmann transport (9 atoms, 6 bands, 2,064 irreducible k-points): 71 s on 32 vCPUs (AMD EPYC).", "Together these used 83 vCPU-minutes."]}}